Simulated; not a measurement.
{"formula": "AgCoCrF6", "space_group": "P-31c", "property": "infrared spectrum", "method": {"name": "r²SCAN+U (U = 2.3 eV on Co and 1 eV on Cr), from the harmonic vibrations at Γ and the Born charges, with those charges from Berry phases, and with the electronic permittivity in HSE06", "program": "dft", "known_error": "In our tests of r²SCAN on 200 measured infrared and Raman lines of 41 crystals, half of the frequencies were within 1.6% and nine in ten within 7%, soft ones worst, but no intensity was compared with a measurement; none of those tests was on a magnet."}, "notes": ["In our tests HSE06's electronic permittivity was 5% below the measured one in MnO, and 7 to 25% below PBEsol+U's in four oxides.", "By symmetry, the optical modes are 3A1g + 8Eg, seen in Raman spectra alone; 5A2u + 9Eu, seen in infrared spectra alone; and 4A1u + 5A2g, seen in neither.", "Only a few kinds of bond are examined in naming a mode's motion, so it may also stretch others.", "The lines are at their harmonic, transverse frequencies. Stability away from Γ wasn't calculated. Intensities are areas, averaged over directions and for a mole of the formula as it's written. A relative one has the largest as 100, and is null where symmetry forbids the line. Brackets give the direction of the field that is absorbed. Only the main shares of the kinetic energy are given.", "The remaining notes are on the crystal's structure and ground state.", "In our tests on five chlorides and bromides, the gap in r²SCAN with a U was up to 1.5 eV too narrow. We have tested no fluoride, whose gap may be several eV too narrow.", "r²SCAN+U can choose the wrong magnetic order, or give one to a crystal that really has none."], "caution": "The crystal's structure or ground state is in some doubt; see the notes after the results.", "values": {"infrared_active_lines": 14, "strongest_line_cm-1": 504, "its_intensity_km_per_mol": 810, "total_intensity_km_per_mol": 2139, "highest_polar_longitudinal_frequency_cm-1": 593, "lines": [{"frequency_cm-1": 51, "symmetry": "Eg", "relative_intensity": null, "raman_active": true, "kinetic_energy": "F 51%, Co 26%, Cr 22%"}, {"frequency_cm-1": 73, "symmetry": "A2g", "relative_intensity": null, "raman_active": false, "kinetic_energy": "F 60%, Co 21%, Cr 20%"}, {"frequency_cm-1": 75, "symmetry": "Eu (⊥ c)", "relative_intensity": 0, "raman_active": false, "kinetic_energy": "Ag 98%"}, {"frequency_cm-1": 84, "symmetry": "A2u (∥ c)", "relative_intensity": 4, "raman_active": false, "kinetic_energy": "F 50%, Ag 43%"}, {"frequency_cm-1": 96, "symmetry": "Eu (⊥ c)", "relative_intensity": 6, "raman_active": false, "kinetic_energy": "Ag 66%, F 20%"}, {"frequency_cm-1": 110, "symmetry": "A1u", "relative_intensity": null, "raman_active": false, "kinetic_energy": "Ag 99%"}, {"frequency_cm-1": 128, "symmetry": "A2g", "relative_intensity": null, "raman_active": false, "kinetic_energy": "Co 59%, F 28%"}, {"frequency_cm-1": 129, "symmetry": "Eu (⊥ c)", "relative_intensity": 0, "raman_active": false, "kinetic_energy": "F 95%"}, {"frequency_cm-1": 136, "symmetry": "Eg", "relative_intensity": null, "raman_active": true, "kinetic_energy": "F 97%"}, {"frequency_cm-1": 136, "symmetry": "A2u (∥ c)", "relative_intensity": 0, "raman_active": false, "kinetic_energy": "Co 63%, Ag 15%"}, {"frequency_cm-1": 209, "symmetry": "A2u (∥ c)", "relative_intensity": 2, "raman_active": false, "kinetic_energy": "F 65%, Cr 24%"}, {"frequency_cm-1": 211, "symmetry": "Eu (⊥ c)", "relative_intensity": 8, "raman_active": false, "kinetic_energy": "F 84%, Co 15%"}, {"frequency_cm-1": 212, "symmetry": "A2g", "relative_intensity": null, "raman_active": false, "kinetic_energy": "F 71%, Cr 28%"}, {"frequency_cm-1": 216, "symmetry": "A1u", "relative_intensity": null, "raman_active": false, "kinetic_energy": "F 100%"}, {"frequency_cm-1": 216, "symmetry": "Eg", "relative_intensity": null, "raman_active": true, "kinetic_energy": "F 85%, Co 15%"}, {"frequency_cm-1": 221, "symmetry": "A1g", "relative_intensity": null, "raman_active": true, "kinetic_energy": "F 100%"}, {"frequency_cm-1": 273, "symmetry": "Eg", "relative_intensity": null, "raman_active": true, "kinetic_energy": "F 39%, Co 38%, Cr 24%"}, {"frequency_cm-1": 275, "symmetry": "Eu (⊥ c)", "relative_intensity": 7, "raman_active": false, "kinetic_energy": "F 37%, Co 36%, Cr 26%"}, {"frequency_cm-1": 282, "symmetry": "Eg", "relative_intensity": null, "raman_active": true, "kinetic_energy": "F 98%", "motion": "stretches Co–F"}, {"frequency_cm-1": 290, "symmetry": "Eu (⊥ c)", "relative_intensity": 1, "raman_active": false, "kinetic_energy": "F 96%", "motion": "stretches Co–F"}, {"frequency_cm-1": 335, "symmetry": "A2u (∥ c)", "relative_intensity": 7, "raman_active": false, "kinetic_energy": "F 83%, Co 16%", "motion": "stretches Co–F"}, {"frequency_cm-1": 344, "symmetry": "A2g", "relative_intensity": null, "raman_active": false, "kinetic_energy": "F 84%, Co 16%", "motion": "stretches Co–F"}, {"frequency_cm-1": 380, "symmetry": "Eg", "relative_intensity": null, "raman_active": true, "kinetic_energy": "F 78%, Co 17%", "motion": "stretches Co–F"}, {"frequency_cm-1": 385, "symmetry": "Eu (⊥ c)", "relative_intensity": 69, "raman_active": false, "kinetic_energy": "F 78%", "motion": "stretches Co–F"}, {"frequency_cm-1": 419, "symmetry": "Eg", "relative_intensity": null, "raman_active": true, "kinetic_energy": "F 98%", "motion": "stretches Cr–F"}, {"frequency_cm-1": 420, "symmetry": "A1g", "relative_intensity": null, "raman_active": true, "kinetic_energy": "F 100%", "motion": "stretches Co–F"}, {"frequency_cm-1": 421, "symmetry": "A1u", "relative_intensity": null, "raman_active": false, "kinetic_energy": "F 99%", "motion": "stretches Co–F"}, {"frequency_cm-1": 428, "symmetry": "Eu (⊥ c)", "relative_intensity": 9, "raman_active": false, "kinetic_energy": "F 98%", "motion": "stretches Cr–F"}, {"frequency_cm-1": 499, "symmetry": "Eg", "relative_intensity": null, "raman_active": true, "kinetic_energy": "F 54%, Cr 46%", "motion": "stretches Cr–F"}, {"frequency_cm-1": 504, "symmetry": "Eu (⊥ c)", "relative_intensity": 100, "raman_active": false, "kinetic_energy": "F 56%, Cr 43%", "motion": "stretches Cr–F"}, {"frequency_cm-1": 508, "symmetry": "A2u (∥ c)", "relative_intensity": 51, "raman_active": false, "kinetic_energy": "F 54%, Cr 45%", "motion": "stretches Cr–F"}, {"frequency_cm-1": 517, "symmetry": "A1u", "relative_intensity": null, "raman_active": false, "kinetic_energy": "F 100%", "motion": "stretches Cr–F"}, {"frequency_cm-1": 517, "symmetry": "A1g", "relative_intensity": null, "raman_active": true, "kinetic_energy": "F 100%", "motion": "stretches Cr–F"}, {"frequency_cm-1": 576, "symmetry": "A2g", "relative_intensity": null, "raman_active": false, "kinetic_energy": "F 57%, Cr 40%", "motion": "stretches Cr–F"}]}, "structure": {"cell": {"a": 5.287, "c": 10.243}, "sites": [["Ag", "2b", 0, 0, 0], ["Co", "2c", "1/3", "2/3", 0.25], ["Cr", "2d", "2/3", "1/3", 0.25], ["F", "12i", 0.0185, 0.373, 0.6481]], "relaxed_in": "r²SCAN+U (U = 2.3 eV on Co and 1 eV on Cr)", "starting_structure": "a calculated one from the Alexandria database"}, "ground_state": {"method": "r²SCAN+U", "program": "dft", "energy_above_hull_meV_per_atom": 29, "magnetic_order": "ferromagnetic", "kind_of_order_is_decided_in_this_method": false}, "notes_on_the_results": {"notes": ["The Born charges, as means over directions and each element's atoms, are 1.40 for Ag, 2.16 for Co, 3.06 for Cr and −1.10 for F. A line's dipole needn't follow from the mean Born charges, since their principal values run from 1.64 to 2.42 for Co and from −1.64 to −0.53 for F.", "The remaining notes are on the crystal's structure and ground state.", "The magnetic order is undecided, since the lowest states are too close to rank with confidence.", "The gap depends on the order: in r²SCAN+U and on the same k-points, another state, with opposed spins and no net moment, has a gap that is 0.14 eV wider."]}, "run_times": {"this_property": ["r²SCAN+U finite-difference Γ-point phonons with their ground state (18 atoms, 48 k-points, spin-polarised): 4.7 min on 16 vCPUs (Intel Xeon).", "r²SCAN+U single point with Berry-phase polarisation (18 atoms, 75 k-points, spin-polarised): 18 s on 4 vCPUs (Intel Xeon).", "r²SCAN+U single point with Berry-phase polarisation, 9 runs (18 atoms, 75 k-points, spin-polarised): 16 to 85 s each on 16 vCPUs, summing to 5.4 min.", "HSE06 single point (18 atoms, 12 k-points, spin-polarised): 1.8 min on 16 vCPUs (Intel Xeon).", "HSE06 DFPT permittivity and Born charges with their ground state (18 atoms, 12 k-points, further k-points of its own for the field's response, spin-polarised): 5.0 min on 16 vCPUs (Intel Xeon).", "Together these used 4.6 vCPU-hours."]}}